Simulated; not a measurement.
{"kind": "the pinning of a ferroelectric domain wall by a point defect", "material": "HfO₂", "phase": "the polar orthorhombic phase (Pca2₁), with its long axis a, its polar and spacer layers of oxygen stacked along b, and its polar axis c. Its non-polar parent is taken as the cubic fluorite", "condition": "on its own relaxed lattice", "wall": "180° wall on (010), with the tetragonal pattern kept and the polar layers in register", "domains": "B is A under the operation (−a,b,−c) about a cation's site of the cubic fluorite. The tetragonal pattern is the oxygen columns' alternating shift along a.", "route": "As the wall moves, each oxygen stays within its own tetrahedron of cations.", "defect": "a proton bound to O, with a charge of +1", "site": "at (0.25, 0.75, 0.25) of the non-polar parent's cell. The oxygen's site has 3 cation neighbours in A and 3 in B", "method": "Plane-wave PAW DFT at 0 K, with no applied field and no zero-point energy, in our DFT code, whose builds are named with the runs below. The main method is r²SCAN+rVV10, on whose forces the structures were relaxed. The periodic cell has 216 sites and two walls, and is 45 Å long. Its vectors are held at the clean cell's, midway through a step. The defect repeats every 7.3 Å along the wall, one to 53 Å², and every energy is for that area. A uniform background balances its charge, with no correction. Its images make a charged sheet, whose field can attract a wall that is more polarisable than a domain. One wall was put at 4 places, 5.0 Å apart. At each, the defect began on its own site, wherever the switching had carried that, and its diffusion wasn't searched. Deep in a domain the defect lies 12.6 Å or more from either wall. Each time DFT relaxed it, the learned potential PET-MAD then relaxed 11 shaken copies, and DFT tried the lowest other forms that it found, and those from the wall's other places, if any. PET-MAD also relaxed up to 12 starts each time with one nearby oxygen moved by about 1 Å. DFT tried up to three low forms from those, and any like forms from the other places, short of a hop, which lowered none of the structures. Switching carries the defect along, and a wall that leaves it behind wasn't calculated. A wall's stated distance leaves out any slide or lean of under a fifth of a step. At its lowest place, the host's moves and any empty site count from a clean cell whose wall lies only about there, which can shift them by 0.1 Å or more. A climbing elastic band joins each place to the next. It began on the clean wall's path, and on another too where PET-MAD found a lower one from other orders of the moving rows. The values in r²SCAN, PBEsol, LDA and HSE06 are single points on the main method's structures, stretched to each one's own lattice, which tend to agree better than separate relaxations would. At this wall the LDA can favour the form halfway through a step, where it usually has no point. So its barriers, which count from a band's ends, can lie far under its highest climbs, as they did by 21 to 69% in three alloys that are rich in Zr. Our DFT code's energies are on a shifted 2×2×1 k-mesh, at a cutoff of 540 eV (510 in HSE06). Its search for lower electronic states was on for each of those points, which were closed shells, without spin.", "numerical_checks": "For 55 cases in AlN, GaN and ZnO, a cell of 1.5 or 2 times the area, with longer columns, changed 54 bindings by 0.012 eV on average (7% of their mean size, and 0.15 eV at most, though some under 0.04 eV rose by half or more), and one by 0.22 eV, or 46% (GaN's N vacancy with a charge of +3, which took another form in the wider cell). But the barrier through the defect, less the clean wall's, fell in 46 of the 47 that have one, on average by about 100% of its mean size, and in nine enough to change its sign. For three defects in PbTiO₃, at 2.25 times the area, those two changes were 27% and 87%. For six at HfO₂'s Pbca wall, at twice the area, they were 7% and 104%, and for a charged vacancy the second changed sign. At another of HfO₂'s (010) walls three bindings fell by 8 to 38%, most for a charged vacancy that had held the wall partway through a step. So barriers, and such bindings, hold only for the cell that is named. Other walls of fluorites, and the niobates, hadn't been compared so. In 16 cases VASP's bindings on the same structures differed by 4% on average. Three times as many shaken copies changed none of 15 defects in AlN, HfO₂ and PbTiO₃ by over 1 meV, but shakes can miss a lower form altogether. Only fluorites can have had such starts, and the method says if they did. ", "series": ["The 180° wall on (010), with the tetragonal pattern kept and the polar layers in register, moving so that each oxygen stays within its own tetrahedron of cations, in HfO₂, on its own relaxed lattice, with a defect at (0.25, 0.75, 0.25) of the non-polar parent's cell, in a supercell of 216 sites, changing the defect", "The 180° wall on (010), with the tetragonal pattern kept and the polar layers in register, moving so that each oxygen stays within its own tetrahedron of cations, with a proton bound to O, with a charge of +1, at (0.25, 0.75, 0.25) of the non-polar parent's cell, in a supercell of 216 sites, changing the crystal"], "lab_check": "No measured wall energy, barrier or binding energy was found for HfO₂ or ZrO₂, so these values are unchecked. Of the first twelve 180° walls calculated in Hf₀.₅Zr₀.₅O₂, the main method's lowest is the one that is locally Pbca, which is the one that has been imaged (PMC8814215). That is a weak test, since earlier calculations agree. A preprint's line scans find more La at two of HfO₂'s walls than in the domains (arXiv:2603.15041), and our mark, set beforehand, was that La paired with a vacancy binds by over 0.05 eV at more than half of the walls. It does so at four of the six that were calculated, one of them by only 0.07 eV, and the other two give no binding, since the vacancy hops. That too is weak, as it tests only a sign, and our rule for telling a hop was settled after those runs.", "doubts": ["Some of these results are doubtful; see the notes after them."], "frame": "The wall lies in the xy plane, with the domain A above it and B below, and a step moves it upwards, so that B grows. From the non-polar parent, A's cations are shifted against its anions towards +x, and B's towards −x, and at a 90° wall both towards +z as well. A row is a line of atoms along x.", "meanings": "The binding energy is how far the lowest of the wall's places lies below the defect deep in the domain that it prefers. It's about zero or negative for a defect that repels the wall. It's counted from the named site, and another may be far lower even in a domain.", "energy_deep_in_B_less_that_deep_in_A_eV": {"r²SCAN+rVV10": -0.008, "r²SCAN": -0.008, "PBEsol": -0.008, "LDA": -0.008, "HSE06": -0.008}, "clean_wall's_barrier_eV": {"r²SCAN+rVV10": 0.264, "r²SCAN": 0.282, "PBEsol": 0.234, "LDA": 0.191, "HSE06": 0.254}, "as_the_wall_passes": {"states": ["defect deep in A", "wall 7.6 Å below the proton's anion", "top of band 1", "wall 2.5 Å below the proton's anion", "top of band 2, after a hop", "wall 2.5 Å above the proton's anion", "top of band 3", "wall 7.5 Å above the proton's anion", "defect deep in B"], "energies_eV": {"r²SCAN+rVV10": [0.0, 0.001, 0.3, 0.049, 0.413, 0.049, 0.3, 0.001, -0.008], "r²SCAN": [0.0, 0.0, 0.304, 0.042, 0.397, 0.043, 0.304, 0.001, -0.008], "PBEsol": [0.0, 0.001, 0.273, 0.044, 0.351, 0.044, 0.272, 0.001, -0.008], "LDA": [0.0, 0.002, 0.251, 0.054, 0.346, 0.053, 0.25, 0.001, -0.008], "HSE06": [0.0, -0.001, 0.274, 0.04, 0.366, 0.041, 0.274, 0.0, -0.008]}}, "in_r²SCAN+rVV10": {"clean_wall_energy_mJ_per_m2": 420, "single_domain": {"lattice_Å": {"a": 5.231, "b": 5.018, "c": 5.043}, "change_of_polarisation_as_the_wall_passes_by_Berry_phases_µC_per_cm2": 108.0}, "deep_in_A": {"a proton bound to O": {"distances_to_the_nearest_counter_ions_Å": [0.97, 1.94], "Bader_charge": 0.57}, "furthest_move_of_a_host_atom": "Hf, by 0.18 Å"}, "deep_in_B": {"a proton bound to O": {"distances_to_the_nearest_counter_ions_Å": [0.97, 1.94], "Bader_charge": 0.57}, "furthest_move_of_a_host_atom": "Hf, by 0.18 Å"}, "at_the_lowest_of_the_wall's_places": {"a proton bound to O": {"distances_to_the_nearest_counter_ions_Å": [0.97, 1.94], "Bader_charge": 0.57}, "furthest_move_of_a_host_atom": "Hf, by 0.18 Å"}}, "from_the_last_filled_level_to_the_first_empty_one_on_the_k-mesh_deep_in_A_deep_in_B_and_at_the_lowest_place_eV": {"about": "The charged sheet bends the bands across this cell, which can narrow these by 1 eV or more, and in a squat cell its images can widen them. So they're neither the crystal's gap nor a lone defect's level.", "r²SCAN+rVV10": [4.42, 4.41, 4.42], "HSE06": [5.5, 5.48, 5.49], "with_the_walls_and_no_defect": {"r²SCAN+rVV10": 4.94, "HSE06": 6.09}}, "structure_in_r²SCAN+rVV10": {"about": "The atoms within 3.9 Å of the defect at the lowest of the wall's places, in Å from it.", "atoms": ["H 0.000 0.000 0.000", "O -0.318 -0.731 0.559", "O -0.955 1.048 -1.327", "O -0.370 1.787 1.307", "Hf -2.341 -0.291 -0.456", "O 1.549 1.260 -1.346", "Hf 0.341 0.097 2.439", "O -0.995 -1.541 -1.718", "O 2.122 0.580 1.305", "O 1.531 -1.352 -1.755", "Hf 0.313 -2.645 -0.449", "Hf 0.286 2.673 -0.399", "Hf 0.289 0.022 -2.778", "Hf 2.825 -0.299 -0.392", "O 2.127 -2.052 0.579", "O -2.922 0.587 1.269", "O -2.900 -2.023 0.576", "O -0.405 -3.373 1.276", "O -0.932 -1.484 3.223", "O 1.597 -1.309 3.289"]}, "notes_on_the_results": {"doubts": ["In 1 of the 9 states, which are marked below, the proton has left the named anion. Their energies include that hop, so no binding, barrier or difference between the domains is given that would rest on them.", "Band 2 has more humps than its images resolve, so a lower form or path may have been missed.", "Band 2 passes a form that lies at least 147 meV below both its ends (29% of its height), which the values leave out.", "Band 2 has a well on its way. Between its images the highest climbs, upwards and downwards, are 0.51 and 0.51 eV in r²SCAN+rVV10, while the other values count only its top and its ends."]}, "run_times": ["r²SCAN+rVV10 relaxation of the unit cell in our DFT code, with starts or steps proposed by the learned potential PET-MAD, and its Berry phases (12 atoms): 73 s on 8 vCPUs (AMD EPYC).", "r²SCAN+rVV10 relaxations and elastic bands of a clean wall in our DFT code, with starts or steps proposed by the learned potential PET-MAD (108 atoms): 2,751 s on 8 vCPUs (AMD EPYC).", "r²SCAN+rVV10 single points in our DFT code, with a search for lower electronic states (108 atoms): 905 s on 8 vCPUs (AMD EPYC).", "r²SCAN+rVV10 relaxations and elastic bands of the clean wall in the defect's cell, in our DFT code, with starts or steps proposed by the learned potential PET-MAD (216 atoms): 2,625 s on 32 vCPUs (AMD EPYC).", "r²SCAN+rVV10 relaxations of the defect with the wall at one place, in our DFT code, with starts or steps proposed by the learned potential PET-MAD, 6 runs (217 atoms): 425 to 590 s each on 16 vCPUs (AMD EPYC).", "r²SCAN+rVV10 relaxations in our DFT code, where the defect's forms at the wall's places differed, from each other's: 8 s on 16 vCPUs (AMD EPYC).", "a search by the learned potential PET-MAD for forms of the defect with one anion moved far, and r²SCAN+rVV10 relaxations in our DFT code of any low ones, 6 runs: 142 to 176 s each on 16 vCPUs (AMD EPYC).", "r²SCAN+rVV10 elastic bands of one step of the wall, in our DFT code, with starts or steps proposed by the learned potential PET-MAD, 3 runs (217 atoms): 1,675 to 2,674 s each on 16 vCPUs (AMD EPYC).", "r²SCAN+rVV10 single points in our DFT code, with a search for lower electronic states, 2 runs (216 to 217 atoms): 1,195 to 2,366 s each on 16 vCPUs (AMD EPYC).", "r²SCAN relaxation of the unit cell in our DFT code, with starts or steps proposed by the learned potential PET-MAD, and its Berry phases (12 atoms): 61 s on 8 vCPUs (AMD EPYC).", "r²SCAN single points in our DFT code, with a search for lower electronic states, 2 runs (216 to 217 atoms): 1,281 to 2,292 s each on 16 vCPUs (AMD EPYC).", "PBEsol relaxation of the unit cell in our DFT code, with starts or steps proposed by the learned potential PET-MAD, and its Berry phases (12 atoms): 63 s on 8 vCPUs (AMD EPYC).", "PBEsol single points in our DFT code, with a search for lower electronic states, 2 runs (216 to 217 atoms): 302 to 651 s each on 16 vCPUs (AMD EPYC).", "LDA relaxation of the unit cell in our DFT code, with starts or steps proposed by the learned potential PET-MAD, and its Berry phases (12 atoms): 55 s on 8 vCPUs (AMD EPYC).", "LDA single points in our DFT code, with a search for lower electronic states, 2 runs (216 to 217 atoms): 310 to 603 s each on 16 vCPUs (AMD EPYC).", "HSE06 relaxation of the unit cell in our DFT code, with starts or steps proposed by the learned potential PET-MAD (12 atoms): 63 s on 8 vCPUs (AMD EPYC).", "HSE06 single points in our DFT code, with a search for lower electronic states, 2 runs (216 to 217 atoms): 168 to 307 s each on one H200."]}